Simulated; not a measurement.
{"formula": "Sr2ZnZrS5", "space_group": "Cmc2_1", "property": "Seebeck coefficient against doping and temperature", "of": {"carriers": "electrons"}, "method": {"name": "Boltzmann equation at a constant relaxation time, on HSE06's bands with spin–orbit coupling, as our own script fitted them to its levels and r²SCAN's", "program": "The DFT code and BoltzTraP2 26.3.1", "known_error": "In our only tests with gaps over 1 eV in r²SCAN, on three oxides and TiCoSb, whose gaps reach 2.2 eV, it fell short of all 14 measured coefficients, typically by a third. Our checks add no k-points between the lines that a note describes, so a value can occasionally be off by several times what they show, above all where many bands cross near an edge, as in a supercell."}, "notes": ["Each mass is that of one parabolic band with as many electrons and the same conductivity or Seebeck coefficient.", "While one sign of carrier conducts, the coefficient depends on how the relaxation time changes with energy, and not on its length. The second set of values has scattering in proportion to the density of states, which in doped crystals missed measurements by more, nearly always falling short, and sometimes had the wrong sign.", "The highest power factor is sought among the dopings of 10¹⁷ to 10²¹ per cm³ that give the coefficient the carriers' own sign, and leave the Fermi level within 0.5 eV of the gap.", "Doping only moves the Fermi level in the static crystal's bands, which is crude at 10²¹ per cm³. Phonon drag and polarons are left out, and whether the crystal can be so doped or so heated isn't calculated.", "The remaining notes are on the crystal's structure and ground state.", "The gap in r²SCAN is typically 20 to 30% too narrow, by our tests."], "caution": "Some of these results are doubtful; see the notes after them.", "structure": {"cell": {"a": 3.896, "b": 17.251, "c": 12.275}, "sites": [["Sr", "4a", 0, 0.1079, 0], ["Sr", "4a", 0, 0.1251, 0.371], ["Zn", "4a", 0, 0.4451, 0.237], ["Zr", "4a", 0, 0.2106, 0.6656], ["S", "4a", 0, 0.0595, 0.6343], ["S", "4a", 0, 0.2851, 0.0246], ["S", "4a", 0, 0.3045, 0.3075], ["S", "4a", 0, 0.3546, 0.6798], ["S", "4a", 0, 0.4999, 0.4029]], "relaxed_in": "r²SCAN", "starting_structure": "a calculated one from the Alexandria database"}, "values": {"net_doping_per_cm3": [1e+18, 1e+19, 1e+20, 1e+21], "seebeck_coefficient_microvolt_per_K": {"300 K": [-501, -306, -127, -18], "600 K": [-579, -381, -188, -37], "900 K": [-619, -421, -225, -55]}, "seebeck_coefficient_with_scattering_by_density_of_states_microvolt_per_K": {"300 K": [-449, -257, -106, 3], "600 K": [-548, -351, -166, -14], "900 K": [-592, -394, -200, -35]}, "seebeck_coefficient_by_axis_microvolt_per_K": {"a": {"300 K": [-504, -309, -129, -22], "600 K": [-582, -384, -190, -44], "900 K": [-623, -425, -229, -62]}, "b": {"300 K": [-429, -231, null, null], "600 K": [null, null, null, null], "900 K": [null, null, null, null]}, "c": {"300 K": [-499, -303, -125, 5], "600 K": [-575, -377, -183, 2], "900 K": [-608, -410, -212, -7]}}, "conductivity_over_relaxation_time_1e18_per_ohm_m_s": {"300 K": [0.048, 0.48, 4.6, 34], "600 K": [0.045, 0.45, 4.4, 33], "900 K": [0.042, 0.42, 4.1, 32]}, "conductivity_over_relaxation_time_by_axis_1e18_per_ohm_m_s": {"a": {"300 K": [0.11, 1.1, 11, 85], "600 K": [0.11, 1.1, 10, 84], "900 K": [0.1, 1.0, 10, 82]}, "b": {"300 K": [0.0035, 0.033, null, null], "600 K": [null, null, null, null], "900 K": [null, null, null, null]}, "c": {"300 K": [0.029, 0.29, 2.7, 15], "600 K": [0.027, 0.27, 2.6, 14], "900 K": [0.024, 0.24, 2.3, 13]}}, "undoped_seebeck_coefficient_microvolt_per_K": {"900 K": -439}, "undoped_seebeck_coefficient_with_scattering_by_density_of_states_microvolt_per_K": {"900 K": -648}, "undoped_seebeck_coefficient_by_axis_microvolt_per_K": {"a": {"900 K": -700}, "b": {"900 K": 976}, "c": {"900 K": null}}, "undoped_conductivity_over_relaxation_time_1e18_per_ohm_m_s": {"900 K": 0.00015}, "undoped_conductivity_over_relaxation_time_by_axis_1e18_per_ohm_m_s": {"a": {"900 K": 0.00032}, "b": {"900 K": 2.9e-05}, "c": {"900 K": 0.00012}}, "undoped_carriers_of_each_sign_per_cm3": {"900 K": 2600000000000000.0}, "fermi_level_above_the_conduction_band_bottom_eV": {"300 K": [-0.08, -0.02, 0.06, 0.37], "600 K": [-0.22, -0.1, 0.04, 0.36], "900 K": [-0.38, -0.2, -0.01, 0.35]}, "conductivity_mass_in_electron_masses": {"300 K": [0.58, 0.59, 0.61, 0.84], "600 K": [0.62, 0.63, 0.64, 0.86], "900 K": [0.67, 0.67, 0.68, 0.89]}, "seebeck_mass_in_electron_masses": {"300 K": [1.1, 1.1, 1.0, 0.61], "600 K": [0.97, 0.97, 0.93, 0.62], "900 K": [0.88, 0.88, 0.85, 0.62]}, "highest_power_factor_over_relaxation_time_1e10_W_per_m_K2_s": {"300 K": 7.6, "600 K": 16, "900 K": 23}, "doping_at_that_power_factor_per_cm3": {"300 K": 7e+19, "600 K": 1e+20, "900 K": 2e+20}, "seebeck_coefficient_at_that_power_factor_microvolt_per_K": {"300 K": -152, "600 K": -166, "900 K": -171}, "gap_of_these_bands_eV": 1.73}, "ground_state": {"method": "r²SCAN", "program": "dft", "energy_above_hull_meV_per_atom": 20, "magnetic_order": "none"}, "notes_on_the_results": {"notes": ["The bands are r²SCAN's, corrected by a fit to HSE06's own levels at 36 k-points. Near the edges the fit misses a point that is left out of it by about 4 meV, on average.", "The bands have a gap of 1.73 eV, against a gap of 1.20 eV in r²SCAN with spin–orbit coupling.", "The sums count the calculated bands' states within 1.2 eV of the band edges, with BoltzTraP2's limit on the Fermi function's argument (fd._FD_XMAX) set to 60. For the second set, our script finds the mean squared velocity at each energy in bins of 0.005 meV, on up to eight randomly shifted k-meshes.", "BoltzTraP2 interpolated the bands from 247 k-points that symmetry leaves distinct, and misses further points near the edges by about 1 meV. The crystal's lattice planes lie up to 12.3 Å apart, so each k-point near a band edge was put on a line of 12 across the zone, at right angles to those planes. As a check, the sums were repeated with lines of half as many, and with a Fourier series that is smoother from one line to the next, each time with other random shifts. That changes the given tables of Seebeck coefficients and conductivities by 4% or less, with a coefficient's size taken as at least 86 μV/K and at most 500. Any that it changes by over 5%, or doesn't give, is null, as is an axis's coefficient wherever its conductivity is. So is any mass or power factor that rests on one, or itself changes by over 10%, or whose best doping isn't settled. The values along an axis are null wherever it conducts under 2% as well as the best, since the fit's errors of a few meV can exceed the bands' own dispersion along it.", "The undoped values hang on the gap, and the coefficient above all on the assumption that electrons and holes have the same relaxation time. At 900 K they hold only for a perfect crystal, since a real one's defects can outnumber so few carriers. At 300 and 600 K so few carriers cross the gap that they aren't given.", "The values without an axis are for grains of all orientations side by side. It can conduct under 5% as well along b as it does at best, so the coefficient there is of little use."]}, "run_times": {"this_property": ["r²SCAN+SOC single point with band energies, 4 runs (18 atoms, 24 k-points): from 12 s (bands at 6 k-points) to 2.7 min (bands at 70 k-points) on 16 vCPUs, summing to 6.2 min.", "Gaussian-process model of a hybrid's correction to the bands, 3 runs: 1 to 2 s each on 4 vCPUs (Intel Xeon), summing to 5 s.", "HSE06+SOC single point with band energies, 2 runs (18 atoms, 10 k-points, light settings): 4.8 min (bands at 18 k-points) and 6.0 min (bands at 12 k-points) on 32 vCPUs (Intel Xeon).", "r²SCAN+SOC single point with band energies, 2 runs (18 atoms, 24 k-points, bands at 58 k-points): 91 s to 3.7 min each on 16 vCPUs (Intel Xeon).", "BoltzTraP2, band interpolation and Boltzmann transport, 3 runs (18 atoms, 24 bands): from 22 s to 26 s (both of those: 247 irreducible k-points) on 4 vCPUs (AMD EPYC), summing to 71 s.", "Together these used 8.9 vCPU-hours."]}}